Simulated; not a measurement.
{"material": "amorphous Sc₀.₆Sr₀.₄O₀.₇₉N₀.₃₄ on 4H-SiC", "family": "amorphous insulators on GaN and silicon carbide", "design": {"channel": "4H-SiC", "host": "Sc", "guest": "Sr", "share": 0.4, "nitrogen": 0.3}, "what": "one periodic stack of amorphous Sc₀.₆Sr₀.₄O₀.₇₉N₀.₃₄ and 4H-SiC(0001), with two interfaces", "formula": "Sc30Sr20C120H24N20O47Si120", "method": "Quenched from the melt with the learned potential PET-MAD, and partly relaxed in r²SCAN with the channel's inner planes held. The barriers use this stack's line-up, HSE06 edges for the channel, and dielectric-dependent PBE0 edges for the vibrating glass. The channel is two mirrored halves, whose backs are capped with hydrogen and face each other across a gap.", "check_against_measurements": {"summary": "Barriers for holes were compared with 18 photoemission values from three groups, mostly of simple oxides on GaN. A change of insulator within one group's values was 0.63 eV off, against 1.03 eV for predicting no change, but among the metal oxides alone it was hardly better than predicting no change. Barriers for electrons failed the same check (1.6 eV off, no better than no change), and oxynitrides, the interface's own dipole and the other properties are unchecked.", "properties": {"barrier for holes": {"bar": "missed, with an error in a change of 0.63 eV, where 0.5 was allowed and predicting no change gives 1.03", "least_change_taken_as_resolved": "0.65 eV"}}, "failed": {"barrier for electrons": "an error in a change of 1.63 eV, against a bar of 0.50 and 1.60 for predicting no change"}}, "known_limit": "Against 12 measured cases on GaN and SiC, ten of this method's conduction edges were within about 0.8 eV, as often high as low. MgO's was about 3 eV too low, and that of an oxide of Al and Ti 1.5 eV too high. So a change in the barrier for electrons between insulators was no better than predicting none.", "caveats": ["By our own rule, a cell is partly crystallised if its cations' strongest Bragg peak is over half a perfect crystal's. Glassy ones have 0.15 to 0.4 of it, and some lie between.", "The hybrid's gaps of these glasses can miss those of real films by about 2 eV either way. Silica's is 9.9 eV against a measured 8.9 (Afanas'ev and Stesmans, 2000), and MgO's barriers on GaN are 2.3 eV for holes and 0.1 for electrons, against a measured 1.2 and 2.8 (Supardan and colleagues, 2019)."], "quench_ps": 13.8, "partly_crystallised": false, "strongest_bragg_peak_of_the_cations": 0.208, "barriers_ev": {"electrons": 0.024, "holes": 0.427}, "r2scan_gap_at_one_k_point_ev": 0.416, "largest_force_left_ev_angstrom": 0.392, "structure_from_learned_potential": {"lattice_angstrom": [[9.228, 5.328, 0.0], [-9.228, 5.328, 0.0], [0.0, 0.0, 49.498]], "sites_fractional": [["Si", 0.0012, 0.5022, 0.5458], ["Si", 0.1696, 0.8363, 0.5512], ["Si", 0.0016, 0.0063, 0.5558], ["Si", 0.1715, 0.3379, 0.5532], ["Si", 0.3336, 0.6744, 0.5551], ["Si", 0.3319, 0.17, 0.5526], ["Si", 0.4999, 0.5049, 0.5556], ["Si", 0.6666, 0.8376, 0.5572], ["Si", 0.5055, 0.0028, 0.5526], ["Si", 0.656, 0.3269, 0.5546], ["Si", 0.832, 0.6689, 0.5562], ["Si", 0.834, 0.1794, 0.5551], ["C", 0.1663, 0.6698, 0.5393], ["C", 0.3362, 0.0034, 0.5407], ["C", 0.1653, 0.1679, 0.5405], ["C", 0.3354, 0.5061, 0.5415], ["C", 0.5025, 0.8357, 0.5408], ["C", 0.4977, 0.3374, 0.5408], ["C", 0.6688, 0.6704, 0.5423], ["C", 0.8347, 0.007, 0.5433], ["C", 0.6674, 0.1707, 0.54], ["C", 0.8304, 0.4996, 0.5429], ["C", 0.9984, 0.8361, 0.5424], ["C", 0.004, 0.3371, 0.5401], ["Si", 0.1676, 0.6676, 0.5014], ["Si", 0.3339, 0.0004, 0.5024], ["Si", 0.1661, 0.1667, 0.5027], ["Si", 0.3347, 0.5015, 0.5034], ["Si", 0.5014, 0.8334, 0.5032], ["Si", 0.4993, 0.3342, 0.503], ["Si", 0.6668, 0.6678, 0.5039], ["Si", 0.8329, 0.0009, 0.5042], ["Si", 0.6666, 0.1668, 0.5026], ["Si", 0.8315, 0.4998, 0.5027], ["Si", 0.9991, 0.8341, 0.5032], ["Si", 0.0007, 0.333, 0.5019], ["C", 0.1667, 0.5, 0.4902], ["C", 0.3333, 0.8333, 0.4902], ["C", 0.1667, 1.0, 0.4902], ["C", 0.3333, 0.3333, 0.4902], ["C", 0.5, 0.6667, 0.4902], ["C", 0.5, 0.1667, 0.4902], ["C", 0.6667, 0.5, 0.4902], ["C", 0.8333, 0.8333, 0.4902], ["C", 0.6667, 1.0, 0.4902], ["C", 0.8333, 0.3333, 0.4902], ["C", 0.0, 0.6667, 0.4902], ["C", 0.0, 0.1667, 0.4902], ["Si", 0.1667, 0.5, 0.4519], ["Si", 0.3333, 0.8333, 0.4519], ["Si", 0.1667, 1.0, 0.4519], ["Si", 0.3333, 0.3333, 0.4519], ["Si", 0.5, 0.6667, 0.4519], ["Si", 0.5, 0.1667, 0.4519], ["Si", 0.6667, 0.5, 0.4519], ["Si", 0.8333, 0.8333, 0.4519], ["Si", 0.6667, 1.0, 0.4519], ["Si", 0.8333, 0.3333, 0.4519], ["Si", 0.0, 0.6667, 0.4519], ["Si", 0.0, 0.1667, 0.4519], ["C", 0.1667, 0.6667, 0.4392], ["C", 0.3333, 0.0, 0.4392], ["C", 0.1667, 0.1667, 0.4392], ["C", 0.3333, 0.5, 0.4392], ["C", 0.5, 0.8333, 0.4392], ["C", 0.5, 0.3333, 0.4392], ["C", 0.6667, 0.6667, 0.4392], ["C", 0.8333, 0.0, 0.4392], ["C", 0.6667, 0.1667, 0.4392], ["C", 0.8333, 0.5, 0.4392], ["C", 0.0, 0.8333, 0.4392], ["C", 0.0, 0.3333, 0.4392], ["Si", 0.1667, 0.6667, 0.401], ["Si", 0.3333, 0.0, 0.401], ["Si", 0.1667, 0.1667, 0.401], ["Si", 0.3333, 0.5, 0.401], ["Si", 0.5, 0.8333, 0.401], ["Si", 0.5, 0.3333, 0.401], ["Si", 0.6667, 0.6667, 0.401], ["Si", 0.8333, 0.0, 0.401], ["Si", 0.6667, 0.1667, 0.401], ["Si", 0.8333, 0.5, 0.401], ["Si", 0.0, 0.8333, 0.401], ["Si", 0.0, 0.3333, 0.401], ["C", 1.0, 0.5, 0.3884], ["C", 0.1667, 0.8333, 0.3884], ["C", 0.0, 0.0, 0.3884], ["C", 0.1667, 0.3333, 0.3884], ["C", 0.3333, 0.6667, 0.3884], ["C", 0.3333, 0.1667, 0.3884], ["C", 0.5, 0.5, 0.3884], ["C", 0.6667, 0.8333, 0.3884], ["C", 0.5, 1.0, 0.3884], ["C", 0.6667, 0.3333, 0.3884], ["C", 0.8333, 0.6667, 0.3884], ["C", 0.8333, 0.1667, 0.3884], ["Si", 1.0, 0.5, 0.3502], ["Si", 0.1667, 0.8333, 0.3502], ["Si", 0.0, 0.0, 0.3502], ["Si", 0.1667, 0.3333, 0.3502], ["Si", 0.3333, 0.6667, 0.3502], ["Si", 0.3333, 0.1667, 0.3502], ["Si", 0.5, 0.5, 0.3502], ["Si", 0.6667, 0.8333, 0.3502], ["Si", 0.5, 1.0, 0.3502], ["Si", 0.6667, 0.3333, 0.3502], ["Si", 0.8333, 0.6667, 0.3502], ["Si", 0.8333, 0.1667, 0.3502], ["C", 0.1667, 0.6667, 0.3374], ["C", 0.3333, 0.0, 0.3374], ["C", 0.1667, 0.1667, 0.3374], ["C", 0.3333, 0.5, 0.3374], ["C", 0.5, 0.8333, 0.3374], ["C", 0.5, 0.3333, 0.3374], ["C", 0.6667, 0.6667, 0.3374], ["C", 0.8333, 0.0, 0.3374], ["C", 0.6667, 0.1667, 0.3374], ["C", 0.8333, 0.5, 0.3374], ["C", 0.0, 0.8333, 0.3374], ["C", 0.0, 0.3333, 0.3374], ["H", 0.1667, 0.6667, 0.3158], ["H", 0.3333, 0.0, 0.3158], ["H", 0.1667, 0.1667, 0.3158], ["H", 0.3333, 0.5, 0.3158], ["H", 0.5, 0.8333, 0.3158], ["H", 0.5, 0.3333, 0.3158], ["H", 0.6667, 0.6667, 0.3158], ["H", 0.8333, 0.0, 0.3158], ["H", 0.6667, 0.1667, 0.3158], ["H", 0.8333, 0.5, 0.3158], ["H", 0.0, 0.8333, 0.3158], ["H", 0.0, 0.3333, 0.3158], ["Si", 0.9884, 0.4951, 0.9977], ["Si", 0.1608, 0.8294, 0.9997], ["Si", 0.0033, 0.0042, 0.9985], ["Si", 0.1687, 0.3367, 0.9964], ["Si", 0.3316, 0.6684, 0.0001], ["Si", 0.3314, 0.1648, 0.9993], ["Si", 0.4989, 0.5043, 0.997], ["Si", 0.6687, 0.84, 0.9979], ["Si", 0.4989, 0.9959, 0.9987], ["Si", 0.6582, 0.3308, 0.9994], ["Si", 0.8309, 0.6702, 0.0003], ["Si", 0.831, 0.1687, 0.011], ["C", 0.1596, 0.6622, 0.012], ["C", 0.3321, 0.9974, 0.012], ["C", 0.1671, 0.1696, 0.0116], ["C", 0.3322, 0.501, 0.0117], ["C", 0.5008, 0.8343, 0.0124], ["C", 0.4956, 0.3345, 0.0118], ["C", 0.6644, 0.6707, 0.0116], ["C", 0.8352, 0.0019, 0.013], ["C", 0.6613, 0.1656, 0.0127], ["C", 0.8267, 0.4986, 0.0123], ["C", 0.9986, 0.8362, 0.0125], ["C", 0.0002, 0.3354, 0.0124], ["Si", 0.165, 0.6658, 0.0503], ["Si", 0.3328, 0.999, 0.0504], ["Si", 0.1674, 0.1676, 0.0501], ["Si", 0.3335, 0.4996, 0.05], ["Si", 0.4998, 0.8328, 0.0505], ["Si", 0.4991, 0.3345, 0.0502], ["Si", 0.6652, 0.6668, 0.0501], ["Si", 0.8339, 0.9987, 0.0517], ["Si", 0.6642, 0.1664, 0.0518], ["Si", 0.8323, 0.5002, 0.0504], ["Si", 0.0003, 0.8342, 0.0506], ["Si", 0.0021, 0.3354, 0.0514], ["C", 0.1667, 0.5, 0.0635], ["C", 0.3333, 0.8333, 0.0635], ["C", 0.1667, 1.0, 0.0635], ["C", 0.3333, 0.3333, 0.0635], ["C", 0.5, 0.6667, 0.0635], ["C", 0.5, 0.1667, 0.0635], ["C", 0.6667, 0.5, 0.0635], ["C", 0.8333, 0.8333, 0.0635], ["C", 0.6667, 1.0, 0.0635], ["C", 0.8333, 0.3333, 0.0635], ["C", 0.0, 0.6667, 0.0635], ["C", 0.0, 0.1667, 0.0635], ["Si", 0.1667, 0.5, 0.1017], ["Si", 0.3333, 0.8333, 0.1017], ["Si", 0.1667, 1.0, 0.1017], ["Si", 0.3333, 0.3333, 0.1017], ["Si", 0.5, 0.6667, 0.1017], ["Si", 0.5, 0.1667, 0.1017], ["Si", 0.6667, 0.5, 0.1017], ["Si", 0.8333, 0.8333, 0.1017], ["Si", 0.6667, 1.0, 0.1017], ["Si", 0.8333, 0.3333, 0.1017], ["Si", 0.0, 0.6667, 0.1017], ["Si", 0.0, 0.1667, 0.1017], ["C", 0.1667, 0.6667, 0.1145], ["C", 0.3333, 0.0, 0.1145], ["C", 0.1667, 0.1667, 0.1145], ["C", 0.3333, 0.5, 0.1145], ["C", 0.5, 0.8333, 0.1145], ["C", 0.5, 0.3333, 0.1145], ["C", 0.6667, 0.6667, 0.1145], ["C", 0.8333, 0.0, 0.1145], ["C", 0.6667, 0.1667, 0.1145], ["C", 0.8333, 0.5, 0.1145], ["C", 0.0, 0.8333, 0.1145], ["C", 0.0, 0.3333, 0.1145], ["Si", 0.1667, 0.6667, 0.1526], ["Si", 0.3333, 0.0, 0.1526], ["Si", 0.1667, 0.1667, 0.1526], ["Si", 0.3333, 0.5, 0.1526], ["Si", 0.5, 0.8333, 0.1526], ["Si", 0.5, 0.3333, 0.1526], ["Si", 0.6667, 0.6667, 0.1526], ["Si", 0.8333, 0.0, 0.1526], ["Si", 0.6667, 0.1667, 0.1526], ["Si", 0.8333, 0.5, 0.1526], ["Si", 0.0, 0.8333, 0.1526], ["Si", 0.0, 0.3333, 0.1526], ["C", 1.0, 0.5, 0.1652], ["C", 0.1667, 0.8333, 0.1652], ["C", 0.0, 0.0, 0.1652], ["C", 0.1667, 0.3333, 0.1652], ["C", 0.3333, 0.6667, 0.1652], ["C", 0.3333, 0.1667, 0.1652], ["C", 0.5, 0.5, 0.1652], ["C", 0.6667, 0.8333, 0.1652], ["C", 0.5, 1.0, 0.1652], ["C", 0.6667, 0.3333, 0.1652], ["C", 0.8333, 0.6667, 0.1652], ["C", 0.8333, 0.1667, 0.1652], ["Si", 1.0, 0.5, 0.2035], ["Si", 0.1667, 0.8333, 0.2035], ["Si", 0.0, 0.0, 0.2035], ["Si", 0.1667, 0.3333, 0.2035], ["Si", 0.3333, 0.6667, 0.2035], ["Si", 0.3333, 0.1667, 0.2035], ["Si", 0.5, 0.5, 0.2035], ["Si", 0.6667, 0.8333, 0.2035], ["Si", 0.5, 1.0, 0.2035], ["Si", 0.6667, 0.3333, 0.2035], ["Si", 0.8333, 0.6667, 0.2035], ["Si", 0.8333, 0.1667, 0.2035], ["C", 0.1667, 0.6667, 0.2162], ["C", 0.3333, 0.0, 0.2162], ["C", 0.1667, 0.1667, 0.2162], ["C", 0.3333, 0.5, 0.2162], ["C", 0.5, 0.8333, 0.2162], ["C", 0.5, 0.3333, 0.2162], ["C", 0.6667, 0.6667, 0.2162], ["C", 0.8333, 0.0, 0.2162], ["C", 0.6667, 0.1667, 0.2162], ["C", 0.8333, 0.5, 0.2162], ["C", 0.0, 0.8333, 0.2162], ["C", 0.0, 0.3333, 0.2162], ["H", 0.1667, 0.6667, 0.2378], ["H", 0.3333, 0.0, 0.2378], ["H", 0.1667, 0.1667, 0.2378], ["H", 0.3333, 0.5, 0.2378], ["H", 0.5, 0.8333, 0.2378], ["H", 0.5, 0.3333, 0.2378], ["H", 0.6667, 0.6667, 0.2378], ["H", 0.8333, 0.0, 0.2378], ["H", 0.6667, 0.1667, 0.2378], ["H", 0.8333, 0.5, 0.2378], ["H", 0.0, 0.8333, 0.2378], ["H", 0.0, 0.3333, 0.2378], ["O", 0.6027, 0.9828, 0.6448], ["Sc", 0.0104, 0.3559, 0.6675], ["Sc", 0.5102, 0.7682, 0.8545], ["Sr", 0.1724, 0.6392, 0.7553], ["Sc", 0.6992, 0.6182, 0.7309], ["O", 0.5174, 0.0158, 0.5853], ["O", 0.7313, 0.5832, 0.6456], ["O", 0.7968, 0.5773, 0.9136], ["Sr", 0.1535, 0.0908, 0.8504], ["O", 0.3894, 0.357, 0.6881], ["O", 0.0161, 0.011, 0.5893], ["Sc", 0.6302, 0.1515, 0.6716], ["Sr", 0.984, 0.8421, 0.933], ["N", 0.3763, 0.2849, 0.8293], ["Sr", 0.0769, 0.824, 0.6131], ["Sc", 0.6481, 0.1636, 0.7653], ["Sc", 0.6437, 0.8616, 0.6696], ["N", 0.1071, 0.2636, 0.6437], ["O", 0.6558, 0.7004, 0.6971], ["Sr", 0.1086, 0.9182, 0.729], ["O", 0.236, 0.0736, 0.637], ["O", 0.6887, 0.8716, 0.9658], ["O", 0.6911, 0.517, 0.8508], ["O", 0.8895, 0.8117, 0.8737], ["N", 0.0903, 0.5583, 0.6534], ["Sc", 0.5644, 0.402, 0.6647], ["N", 0.3122, 0.6941, 0.5877], ["O", 0.3316, 0.6782, 0.9673], ["N", 0.5973, 0.6963, 0.8263], ["O", 0.8204, 0.2536, 0.6526], ["N", 0.2607, 0.9267, 0.8355], ["Sr", 0.8367, 0.018, 0.8745], ["N", 0.4053, 0.0771, 0.6896], ["Sc", 0.4455, 0.9584, 0.7178], ["O", 0.0682, 0.8305, 0.6724], ["N", 0.6637, 0.3533, 0.6945], ["O", 0.0219, 0.4311, 0.7089], ["O", 0.5916, 0.1907, 0.8028], ["Sr", 0.901, 0.1627, 0.9529], ["Sr", 0.0103, 0.2754, 0.7537], ["Sc", 0.7969, 0.4919, 0.9491], ["O", 0.5668, 0.255, 0.6408], ["Sr", 0.2529, 0.5122, 0.6206], ["Sc", 0.1615, 0.5282, 0.9466], ["Sc", 0.6942, 0.6212, 0.8866], ["N", 0.4623, 0.1142, 0.7457], ["N", 0.6092, 0.9879, 0.8416], ["O", 0.1185, 0.9657, 0.7763], ["Sr", 0.3718, 0.5746, 0.6909], ["O", 0.5038, 0.9984, 0.9658], ["N", 0.9034, 0.9846, 0.8224], ["Sr", 0.5114, 0.7159, 0.9346], ["Sr", 0.8158, 0.4161, 0.6194], ["O", 0.5025, 0.5108, 0.5887], ["O", 0.9365, 0.3067, 0.8166], ["Sc", 0.6485, 0.6654, 0.6126], ["N", 0.9015, 0.6483, 0.7158], ["N", 0.2769, 0.7519, 0.7093], ["O", 0.1716, 0.3295, 0.5856], ["Sr", 0.3342, 0.3172, 0.9346], ["Sc", 0.2826, 0.9412, 0.6612], ["Sr", 0.1823, 0.7623, 0.8801], ["Sc", 0.807, 0.7557, 0.8353], ["Sc", 0.1452, 0.4731, 0.8148], ["N", 0.1552, 0.3411, 0.9623], ["N", 0.6475, 0.9951, 0.7028], ["O", 0.8233, 0.3625, 0.7577], ["O", 0.8342, 0.6643, 0.5895], ["O", 0.9048, 0.7323, 0.8027], ["N", 0.6603, 0.8359, 0.5915], ["Sr", 0.1463, 0.1333, 0.6778], ["Sc", 0.1748, 0.1827, 0.6119], ["O", 0.996, 0.0107, 0.9658], ["O", 0.2417, 0.9551, 0.9119], ["O", 0.1558, 0.8302, 0.9664], ["N", 0.298, 0.5592, 0.8457], ["O", 0.8331, 0.8914, 0.6564], ["Sr", 0.3718, 0.228, 0.7824], ["Sc", 0.4488, 0.9735, 0.8159], ["O", 0.6462, 0.3177, 0.9667], ["O", 0.6299, 0.3099, 0.5866], ["O", 0.3245, 0.1638, 0.5856], ["O", 0.2259, 0.4713, 0.777], ["Sc", 0.2361, 0.4446, 0.8826], ["N", 0.7691, 0.0531, 0.7698], ["Sc", 0.4653, 0.4835, 0.8432], ["O", 0.6266, 0.7822, 0.8885], ["Sc", 0.8364, 0.4309, 0.7197], ["O", 0.4513, 0.4646, 0.8869], ["O", 0.7433, 0.7843, 0.7549], ["O", 0.085, 0.2239, 0.8855], ["Sc", 0.7725, 0.9623, 0.732], ["O", 0.5336, 0.4392, 0.7456], ["Sc", 0.3291, 0.982, 0.9479], ["Sc", 0.9101, 0.9097, 0.7849], ["Sr", 0.5456, 0.24, 0.8537], ["O", 0.3396, 0.9129, 0.6252], ["Sr", 0.8413, 0.0748, 0.621], ["Sc", 0.7926, 0.0921, 0.8137], ["O", 0.0752, 0.6058, 0.802], ["N", 0.9646, 0.4713, 0.9633], ["O", 0.9875, 0.064, 0.7239], ["O", 0.502, 0.6834, 0.6426], ["Sc", 0.1385, 0.819, 0.8037], ["Sc", 0.4798, 0.8452, 0.6113], ["Sc", 0.8423, 0.7297, 0.6749], ["Sr", 0.819, 0.4619, 0.8051], ["Sc", 0.4545, 0.1288, 0.6101], ["O", 0.3508, 0.8302, 0.7855], ["Sc", 0.4771, 0.265, 0.7172], ["Sc", 0.0868, 0.6511, 0.689], ["N", 0.2319, 0.5873, 0.9081], ["Sr", 0.4971, 0.6943, 0.7831], ["O", 0.835, 0.6724, 0.9674], ["O", 0.3294, 0.1508, 0.9661], ["O", 0.4998, 0.5098, 0.9641], ["O", 0.847, 0.2257, 0.5861]]}, "structure_after_r2scan": {"lattice_angstrom": [[9.228, 5.328, 0.0], [-9.228, 5.328, 0.0], [0.0, 0.0, 49.498]], "sites_fractional": [["Si", 0.999, 0.4971, 0.5464], ["Si", 0.1698, 0.8346, 0.5473], ["Si", 0.0002, 0.0046, 0.5559], ["Si", 0.1709, 0.3338, 0.5535], ["Si", 0.3285, 0.6714, 0.5558], ["Si", 0.3312, 0.1683, 0.5525], ["Si", 0.4993, 0.5019, 0.5559], ["Si", 0.6663, 0.833, 0.5575], ["Si", 0.5071, 0.0002, 0.5531], ["Si", 0.6544, 0.3238, 0.5547], ["Si", 0.8323, 0.6639, 0.5567], ["Si", 0.8334, 0.176, 0.5553], ["C", 0.1634, 0.6656, 0.5391], ["C", 0.3372, 0.0016, 0.5408], ["C", 0.1646, 0.1651, 0.5403], ["C", 0.3344, 0.5045, 0.5421], ["C", 0.5001, 0.8316, 0.5415], ["C", 0.4969, 0.3352, 0.5409], ["C", 0.6692, 0.6672, 0.5427], ["C", 0.833, 0.0034, 0.5432], ["C", 0.6669, 0.1681, 0.5402], ["C", 0.8292, 0.496, 0.5427], ["C", 0.9993, 0.8337, 0.5431], ["C", 0.0037, 0.3338, 0.5403], ["Si", 0.1669, 0.6663, 0.501], ["Si", 0.3345, 0.0006, 0.5021], ["Si", 0.1661, 0.1668, 0.5028], ["Si", 0.3348, 0.5015, 0.5037], ["Si", 0.5012, 0.8325, 0.5036], ["Si", 0.4991, 0.3341, 0.5031], ["Si", 0.6667, 0.6669, 0.5041], ["Si", 0.8326, 0.0006, 0.5043], ["Si", 0.6667, 0.1662, 0.5028], ["Si", 0.8312, 0.4987, 0.5027], ["Si", 0.999, 0.8337, 0.5029], ["Si", 0.0006, 0.3325, 0.5021], ["C", 0.1667, 0.5, 0.4902], ["C", 0.3333, 0.8333, 0.4902], ["C", 0.1667, 1.0, 0.4902], ["C", 0.3333, 0.3333, 0.4902], ["C", 0.5, 0.6667, 0.4902], ["C", 0.5, 0.1667, 0.4902], ["C", 0.6667, 0.5, 0.4902], ["C", 0.8333, 0.8333, 0.4902], ["C", 0.6667, 1.0, 0.4902], ["C", 0.8333, 0.3333, 0.4902], ["C", 0.0, 0.6667, 0.4902], ["C", 0.0, 0.1667, 0.4902], ["Si", 0.1667, 0.5, 0.4519], ["Si", 0.3333, 0.8333, 0.4519], ["Si", 0.1667, 1.0, 0.4519], ["Si", 0.3333, 0.3333, 0.4519], ["Si", 0.5, 0.6667, 0.4519], ["Si", 0.5, 0.1667, 0.4519], ["Si", 0.6667, 0.5, 0.4519], ["Si", 0.8333, 0.8333, 0.4519], ["Si", 0.6667, 1.0, 0.4519], ["Si", 0.8333, 0.3333, 0.4519], ["Si", 0.0, 0.6667, 0.4519], ["Si", 0.0, 0.1667, 0.4519], ["C", 0.1667, 0.6667, 0.4392], ["C", 0.3333, 0.0, 0.4392], ["C", 0.1667, 0.1667, 0.4392], ["C", 0.3333, 0.5, 0.4392], ["C", 0.5, 0.8333, 0.4392], ["C", 0.5, 0.3333, 0.4392], ["C", 0.6667, 0.6667, 0.4392], ["C", 0.8333, 0.0, 0.4392], ["C", 0.6667, 0.1667, 0.4392], ["C", 0.8333, 0.5, 0.4392], ["C", 0.0, 0.8333, 0.4392], ["C", 0.0, 0.3333, 0.4392], ["Si", 0.1667, 0.6667, 0.401], ["Si", 0.3333, 0.0, 0.401], ["Si", 0.1667, 0.1667, 0.401], ["Si", 0.3333, 0.5, 0.401], ["Si", 0.5, 0.8333, 0.401], ["Si", 0.5, 0.3333, 0.401], ["Si", 0.6667, 0.6667, 0.401], ["Si", 0.8333, 0.0, 0.401], ["Si", 0.6667, 0.1667, 0.401], ["Si", 0.8333, 0.5, 0.401], ["Si", 0.0, 0.8333, 0.401], ["Si", 0.0, 0.3333, 0.401], ["C", 1.0, 0.5, 0.3884], ["C", 0.1667, 0.8333, 0.3884], ["C", 0.0, 0.0, 0.3884], ["C", 0.1667, 0.3333, 0.3884], ["C", 0.3333, 0.6667, 0.3884], ["C", 0.3333, 0.1667, 0.3884], ["C", 0.5, 0.5, 0.3884], ["C", 0.6667, 0.8333, 0.3884], ["C", 0.5, 1.0, 0.3884], ["C", 0.6667, 0.3333, 0.3884], ["C", 0.8333, 0.6667, 0.3884], ["C", 0.8333, 0.1667, 0.3884], ["Si", 1.0, 0.5, 0.3502], ["Si", 0.1667, 0.8333, 0.3502], ["Si", 0.0, 0.0, 0.3502], ["Si", 0.1667, 0.3333, 0.3502], ["Si", 0.3333, 0.6667, 0.3502], ["Si", 0.3333, 0.1667, 0.3502], ["Si", 0.5, 0.5, 0.3502], ["Si", 0.6667, 0.8333, 0.3502], ["Si", 0.5, 1.0, 0.3502], ["Si", 0.6667, 0.3333, 0.3502], ["Si", 0.8333, 0.6667, 0.3502], ["Si", 0.8333, 0.1667, 0.3502], ["C", 0.1667, 0.6667, 0.3374], ["C", 0.3333, 0.0, 0.3374], ["C", 0.1667, 0.1667, 0.3374], ["C", 0.3333, 0.5, 0.3374], ["C", 0.5, 0.8333, 0.3374], ["C", 0.5, 0.3333, 0.3374], ["C", 0.6667, 0.6667, 0.3374], ["C", 0.8333, 0.0, 0.3374], ["C", 0.6667, 0.1667, 0.3374], ["C", 0.8333, 0.5, 0.3374], ["C", 0.0, 0.8333, 0.3374], ["C", 0.0, 0.3333, 0.3374], ["H", 0.1667, 0.6667, 0.3158], ["H", 0.3333, 0.0, 0.3158], ["H", 0.1667, 0.1667, 0.3158], ["H", 0.3333, 0.5, 0.3158], ["H", 0.5, 0.8333, 0.3158], ["H", 0.5, 0.3333, 0.3158], ["H", 0.6667, 0.6667, 0.3158], ["H", 0.8333, 0.0, 0.3158], ["H", 0.6667, 0.1667, 0.3158], ["H", 0.8333, 0.5, 0.3158], ["H", 0.0, 0.8333, 0.3158], ["H", 0.0, 0.3333, 0.3158], ["Si", 0.9926, 0.4945, 0.9979], ["Si", 0.1613, 0.8286, 0.9998], ["Si", 0.0032, 0.0024, 0.9988], ["Si", 0.1714, 0.3352, 0.9969], ["Si", 0.3332, 0.6679, 0.0004], ["Si", 0.3311, 0.1614, 0.9995], ["Si", 0.5012, 0.5046, 0.9984], ["Si", 0.6703, 0.839, 0.9986], ["Si", 0.4977, 0.9939, 0.9985], ["Si", 0.6586, 0.3299, 0.9992], ["Si", 0.8316, 0.6688, 0.0004], ["Si", 0.8327, 0.1673, 0.0082], ["C", 0.1617, 0.6625, 0.0121], ["C", 0.332, 0.9958, 0.0123], ["C", 0.1679, 0.1676, 0.0118], ["C", 0.3335, 0.5007, 0.0122], ["C", 0.5016, 0.8336, 0.0125], ["C", 0.4959, 0.3326, 0.0119], ["C", 0.6666, 0.67, 0.0123], ["C", 0.836, 0.0016, 0.0131], ["C", 0.6629, 0.1645, 0.0121], ["C", 0.8285, 0.4974, 0.0121], ["C", 0.999, 0.8346, 0.0126], ["C", 0.0017, 0.3336, 0.0122], ["Si", 0.1652, 0.6657, 0.0503], ["Si", 0.3328, 0.9985, 0.0504], ["Si", 0.1675, 0.1672, 0.0501], ["Si", 0.3336, 0.4996, 0.0501], ["Si", 0.4999, 0.8328, 0.0504], ["Si", 0.499, 0.3339, 0.0502], ["Si", 0.6657, 0.6669, 0.0503], ["Si", 0.834, 0.9994, 0.0515], ["Si", 0.6648, 0.166, 0.0513], ["Si", 0.8324, 0.4998, 0.0503], ["Si", 0.0003, 0.8339, 0.0506], ["Si", 0.0017, 0.3342, 0.0511], ["C", 0.1667, 0.5, 0.0635], ["C", 0.3333, 0.8333, 0.0635], ["C", 0.1667, 1.0, 0.0635], ["C", 0.3333, 0.3333, 0.0635], ["C", 0.5, 0.6667, 0.0635], ["C", 0.5, 0.1667, 0.0635], ["C", 0.6667, 0.5, 0.0635], ["C", 0.8333, 0.8333, 0.0635], ["C", 0.6667, 1.0, 0.0635], ["C", 0.8333, 0.3333, 0.0635], ["C", 0.0, 0.6667, 0.0635], ["C", 0.0, 0.1667, 0.0635], ["Si", 0.1667, 0.5, 0.1017], ["Si", 0.3333, 0.8333, 0.1017], ["Si", 0.1667, 1.0, 0.1017], ["Si", 0.3333, 0.3333, 0.1017], ["Si", 0.5, 0.6667, 0.1017], ["Si", 0.5, 0.1667, 0.1017], ["Si", 0.6667, 0.5, 0.1017], ["Si", 0.8333, 0.8333, 0.1017], ["Si", 0.6667, 1.0, 0.1017], ["Si", 0.8333, 0.3333, 0.1017], ["Si", 0.0, 0.6667, 0.1017], ["Si", 0.0, 0.1667, 0.1017], ["C", 0.1667, 0.6667, 0.1145], ["C", 0.3333, 0.0, 0.1145], ["C", 0.1667, 0.1667, 0.1145], ["C", 0.3333, 0.5, 0.1145], ["C", 0.5, 0.8333, 0.1145], ["C", 0.5, 0.3333, 0.1145], ["C", 0.6667, 0.6667, 0.1145], ["C", 0.8333, 0.0, 0.1145], ["C", 0.6667, 0.1667, 0.1145], ["C", 0.8333, 0.5, 0.1145], ["C", 0.0, 0.8333, 0.1145], ["C", 0.0, 0.3333, 0.1145], ["Si", 0.1667, 0.6667, 0.1526], ["Si", 0.3333, 0.0, 0.1526], ["Si", 0.1667, 0.1667, 0.1526], ["Si", 0.3333, 0.5, 0.1526], ["Si", 0.5, 0.8333, 0.1526], ["Si", 0.5, 0.3333, 0.1526], ["Si", 0.6667, 0.6667, 0.1526], ["Si", 0.8333, 0.0, 0.1526], ["Si", 0.6667, 0.1667, 0.1526], ["Si", 0.8333, 0.5, 0.1526], ["Si", 0.0, 0.8333, 0.1526], ["Si", 0.0, 0.3333, 0.1526], ["C", 1.0, 0.5, 0.1652], ["C", 0.1667, 0.8333, 0.1652], ["C", 0.0, 0.0, 0.1652], ["C", 0.1667, 0.3333, 0.1652], ["C", 0.3333, 0.6667, 0.1652], ["C", 0.3333, 0.1667, 0.1652], ["C", 0.5, 0.5, 0.1652], ["C", 0.6667, 0.8333, 0.1652], ["C", 0.5, 1.0, 0.1652], ["C", 0.6667, 0.3333, 0.1652], ["C", 0.8333, 0.6667, 0.1652], ["C", 0.8333, 0.1667, 0.1652], ["Si", 1.0, 0.5, 0.2035], ["Si", 0.1667, 0.8333, 0.2035], ["Si", 0.0, 0.0, 0.2035], ["Si", 0.1667, 0.3333, 0.2035], ["Si", 0.3333, 0.6667, 0.2035], ["Si", 0.3333, 0.1667, 0.2035], ["Si", 0.5, 0.5, 0.2035], ["Si", 0.6667, 0.8333, 0.2035], ["Si", 0.5, 1.0, 0.2035], ["Si", 0.6667, 0.3333, 0.2035], ["Si", 0.8333, 0.6667, 0.2035], ["Si", 0.8333, 0.1667, 0.2035], ["C", 0.1667, 0.6667, 0.2162], ["C", 0.3333, 0.0, 0.2162], ["C", 0.1667, 0.1667, 0.2162], ["C", 0.3333, 0.5, 0.2162], ["C", 0.5, 0.8333, 0.2162], ["C", 0.5, 0.3333, 0.2162], ["C", 0.6667, 0.6667, 0.2162], ["C", 0.8333, 0.0, 0.2162], ["C", 0.6667, 0.1667, 0.2162], ["C", 0.8333, 0.5, 0.2162], ["C", 0.0, 0.8333, 0.2162], ["C", 0.0, 0.3333, 0.2162], ["H", 0.1667, 0.6667, 0.2378], ["H", 0.3333, 0.0, 0.2378], ["H", 0.1667, 0.1667, 0.2378], ["H", 0.3333, 0.5, 0.2378], ["H", 0.5, 0.8333, 0.2378], ["H", 0.5, 0.3333, 0.2378], ["H", 0.6667, 0.6667, 0.2378], ["H", 0.8333, 0.0, 0.2378], ["H", 0.6667, 0.1667, 0.2378], ["H", 0.8333, 0.5, 0.2378], ["H", 0.0, 0.8333, 0.2378], ["H", 0.0, 0.3333, 0.2378], ["O", 0.6147, 0.9652, 0.6446], ["Sc", 0.0225, 0.3545, 0.6648], ["Sc", 0.5002, 0.7185, 0.8602], ["Sr", 0.2213, 0.6053, 0.757], ["Sc", 0.7107, 0.5881, 0.7314], ["O", 0.5175, 0.0079, 0.5858], ["O", 0.7372, 0.5706, 0.6469], ["O", 0.8116, 0.571, 0.9135], ["Sr", 0.1862, 0.0341, 0.8595], ["O", 0.4037, 0.3384, 0.6907], ["O", 0.01, 0.0089, 0.5889], ["Sc", 0.6409, 0.1332, 0.672], ["Sr", 0.9764, 0.8359, 0.9331], ["N", 0.4035, 0.2176, 0.8338], ["Sr", 0.1073, 0.7394, 0.6156], ["Sc", 0.6451, 0.1223, 0.7644], ["Sc", 0.6583, 0.8472, 0.6703], ["N", 0.1193, 0.2601, 0.6434], ["O", 0.6736, 0.6927, 0.6993], ["Sr", 0.1382, 0.8985, 0.7312], ["O", 0.2625, 0.0901, 0.6377], ["O", 0.6922, 0.8685, 0.9666], ["O", 0.739, 0.4921, 0.8529], ["O", 0.9054, 0.7881, 0.8729], ["N", 0.0996, 0.5593, 0.6506], ["Sc", 0.5753, 0.3837, 0.6661], ["N", 0.292, 0.6904, 0.5884], ["O", 0.3334, 0.6762, 0.9675], ["N", 0.5959, 0.6362, 0.8366], ["O", 0.8295, 0.2398, 0.6519], ["N", 0.2339, 0.8487, 0.8392], ["Sr", 0.837, 0.9773, 0.8711], ["N", 0.422, 0.0558, 0.6901], ["Sc", 0.4549, 0.9308, 0.7168], ["O", 0.0858, 0.8237, 0.6737], ["N", 0.6743, 0.3293, 0.6949], ["O", 0.0367, 0.4127, 0.7058], ["O", 0.6217, 0.1488, 0.8038], ["Sr", 0.9434, 0.1651, 0.9432], ["Sr", 0.0056, 0.2318, 0.7534], ["Sc", 0.8063, 0.4903, 0.9497], ["O", 0.5753, 0.2376, 0.6413], ["Sr", 0.2742, 0.5021, 0.6195], ["Sc", 0.1701, 0.524, 0.9467], ["Sc", 0.6997, 0.5969, 0.8849], ["N", 0.4531, 0.0733, 0.7462], ["N", 0.5969, 0.9285, 0.8416], ["O", 0.1373, 0.9367, 0.7788], ["Sr", 0.3808, 0.5525, 0.69], ["O", 0.4953, 0.9913, 0.9655], ["N", 0.8771, 0.9263, 0.8199], ["Sr", 0.5216, 0.7128, 0.9365], ["Sr", 0.8125, 0.3955, 0.6189], ["O", 0.501, 0.5055, 0.5892], ["O", 0.933, 0.2612, 0.8159], ["Sc", 0.6582, 0.6548, 0.6129], ["N", 0.9142, 0.6263, 0.7145], ["N", 0.2907, 0.7207, 0.7108], ["O", 0.1718, 0.3217, 0.5858], ["Sr", 0.3623, 0.324, 0.9368], ["Sc", 0.2922, 0.9521, 0.6605], ["Sr", 0.1302, 0.7091, 0.8826], ["Sc", 0.8182, 0.71, 0.8353], ["Sc", 0.141, 0.4178, 0.8139], ["N", 0.1699, 0.3435, 0.9626], ["N", 0.6607, 0.9756, 0.7029], ["O", 0.8238, 0.3173, 0.7549], ["O", 0.8387, 0.6546, 0.5897], ["O", 0.9124, 0.6906, 0.8011], ["N", 0.6597, 0.8255, 0.5919], ["Sr", 0.1233, 0.1063, 0.6782], ["Sc", 0.1738, 0.1676, 0.6114], ["O", 0.9992, 0.007, 0.9662], ["O", 0.2289, 0.9413, 0.9101], ["O", 0.1554, 0.8277, 0.9665], ["N", 0.2741, 0.4688, 0.8469], ["O", 0.8564, 0.8912, 0.6595], ["Sr", 0.3705, 0.1961, 0.7841], ["Sc", 0.4388, 0.9455, 0.8211], ["O", 0.646, 0.3199, 0.9664], ["O", 0.6263, 0.3048, 0.5867], ["O", 0.3232, 0.156, 0.5852], ["O", 0.2243, 0.402, 0.778], ["Sc", 0.221, 0.4008, 0.886], ["N", 0.7598, 0.0077, 0.7688], ["Sc", 0.4401, 0.4172, 0.8462], ["O", 0.6369, 0.7574, 0.8919], ["Sc", 0.8517, 0.4077, 0.7185], ["O", 0.4486, 0.43, 0.8881], ["O", 0.7478, 0.7455, 0.7568], ["O", 0.0577, 0.1874, 0.8966], ["Sc", 0.7722, 0.9157, 0.7315], ["O", 0.5615, 0.4039, 0.7472], ["Sc", 0.3231, 0.9739, 0.9466], ["Sc", 0.9247, 0.872, 0.7841], ["Sr", 0.6179, 0.2377, 0.8527], ["O", 0.3513, 0.909, 0.6262], ["Sr", 0.8477, 0.0644, 0.6207], ["Sc", 0.7805, 0.0536, 0.8116], ["O", 0.0848, 0.5582, 0.798], ["N", 0.9755, 0.4734, 0.9635], ["O", 0.9906, 0.0219, 0.7264], ["O", 0.5144, 0.6702, 0.6425], ["Sc", 0.1433, 0.7692, 0.8038], ["Sc", 0.4909, 0.8424, 0.6124], ["Sc", 0.8585, 0.7182, 0.6761], ["Sr", 0.8297, 0.4252, 0.8], ["Sc", 0.4543, 0.1244, 0.6103], ["O", 0.3629, 0.8018, 0.7906], ["Sc", 0.4867, 0.2383, 0.7181], ["Sc", 0.1053, 0.6428, 0.6892], ["N", 0.238, 0.5688, 0.9072], ["Sr", 0.5549, 0.7198, 0.7924], ["O", 0.8347, 0.6681, 0.9676], ["O", 0.3281, 0.1418, 0.9663], ["O", 0.5068, 0.515, 0.9656], ["O", 0.8459, 0.2189, 0.5866]]}, "definitions": "The barrier for holes is the channel's valence edge less the insulator's, and that for electrons is the insulator's conduction edge less the channel's. By our own rule, the glass's valence edge passes over one filled level for every 20 anions, which in oxides usually puts it 0.2 to 0.7 eV under the highest, and with nitrogen can put it further. Its conduction edge passes over up to as many empty levels that are spread over fewer than ten atoms.", "run_times": ["r²SCAN and HSE06 on the channel's crystal (8 atoms): 8 s on 16 vCPUs (Intel Xeon).", "melt, quench and vibrations of the glass with PET-MAD, 6 runs (107 atoms): 1,844 to 2,069 s each on 4 vCPUs (AMD EPYC).", "r²SCAN relaxation of the glass in the DFT code, 6 runs (107 atoms): 149 to 769 s each on 16 vCPUs (AMD EPYC, Intel Xeon).", "levels of the glass in the DFT code, once with HSE06 and twice with dielectric-dependent PBE0, 6 runs (107 atoms): 296 to 974 s each on 16 vCPUs (AMD EPYC, Intel Xeon).", "melt and quench of the insulator on the channel with PET-MAD, 10 runs (285 atoms): 711 to 4,258 s each on 16 vCPUs (AMD EPYC, Intel Xeon).", "r²SCAN relaxation of the stack in the DFT code, 10 runs (381 atoms): 263 to 419 s each on 16 vCPUs (AMD EPYC)."]}